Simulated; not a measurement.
{"formula": "Rb4KNp3O12", "space_group": "I4/mmm", "property": "orbital make-up of the electronic states", "method": {"name": "r²SCAN+U (U = 1 eV on Np), with Löwdin's projections of the states", "program": "dft", "known_error": "We haven't tested it with a U on an f shell, and without a U another choice of orbitals often changes a share by 10 to 60% of itself, and typically moves a centre by 0.1 eV, or by 0.3 for an early metal's d and 0.7 for a metal's p."}, "notes": ["The DFT code projects the states on free atoms' orbitals, made orthogonal by Löwdin's method, and our own script averages over energy, so counts and shares are approximate.", "A shell's centre is the mean energy of the middle 80% of its filled states, over all its element's atoms, and its marks are the means around their 10% and 90% points. Its count includes its share of the bonds, so a formally empty shell has one too.", "What a shell has below the lowest energy that is counted, as in the 2s bands of N, O and F, is left out, so its count can be short.", "Energies are from the valence-band top, and states are counted down to −12 eV, or −17 for Rb 4p and K 3p. A shell may have gaps between its marks, so its centre is a mean and needn't be a level. Weight in a distant band can pull a mark far out, and the centre too.", "The U lowers the filled states of the shell that it acts on and raises the empty ones, so these figures depend on its size.", "In reality the 5f states of Np are much changed by spin–orbit coupling and by correlation, which are left out, so their figures are only a rough guide.", "The shares of the highest filled and the lowest empty state are means over any states that are degenerate with them. Those within 0.3 eV can differ, since a flatter band nearby can outweigh that state.", "The rest of the states lies in shells that aren't named, such as most elements' outer s, or in no orbital, as between the atoms. Most metals' empty p shells aren't projected on, so their neighbours' counts and shares take in part of that weight.", "The d shell of Np is wide enough to take in part of the neighbours' states, so its weight in the filled states can be too high.", "These states are calculated without spin–orbit coupling, which would split Rb 4p.", "The remaining notes are on the crystal's structure and ground state.", "The ground state's moments on neptunium are the spins alone, without the orbital moments that spin–orbit coupling brings. The real moments on neptunium, and their order, may be quite different, or they may vanish.", "With spin–orbit coupling a gap in r²SCAN+U is usually too narrow, so it needn't be nearer the real one than the gap without.", "r²SCAN+U can choose the wrong magnetic order, or give one to a crystal that really has none.", "With a U, an order of the f orbitals can distort a crystal far more than it really does."], "caution": "The crystal's structure or ground state is in some doubt; see the notes after the results.", "values": {"filled_shells": {"Rb 4p": {"electrons_per_atom": 5.9, "centre_eV": -9.01, "lower_mark_eV": -9.1, "upper_mark_eV": -8.9}, "K 3p": {"electrons_per_atom": 5.9, "centre_eV": -11.32, "lower_mark_eV": -12.3, "upper_mark_eV": -11.1}, "Np 6d": {"electrons_per_atom": 1.7, "centre_eV": -3.11, "lower_mark_eV": -4.9, "upper_mark_eV": -1.6}, "Np 5f": {"electrons_per_atom": 3.6, "centre_eV": -1.58, "lower_mark_eV": -2.9, "upper_mark_eV": -0.1}, "O 2p": {"electrons_per_atom": 4.6, "centre_eV": -2.05, "lower_mark_eV": -3.5, "upper_mark_eV": -0.4}}, "shares_within_0.3_eV_of_the_valence_band_top_percent": {"O 2p": 62, "Np 5f": 33, "the rest": 4}, "shares_within_0.3_eV_of_the_conduction_band_bottom_percent": {"Np 5f": 100}, "shares_of_the_highest_filled_state_percent": {"O 2p": 82, "Np 5f": 11, "Np 6d": 1, "the rest": 6}, "shares_of_the_lowest_empty_state_percent": {"Np 5f": 100}}, "structure": {"cell": {"a": 8.781, "c": 8.761}, "sites": [["Rb", "8f", 0.25, 0.25, 0.25], ["K", "2a", 0, 0, 0], ["Np", "2b", 0, 0, 0.5], ["Np", "4c", 0, 0.5, 0], ["O", "4d", 0, 0.5, 0.25], ["O", "4e", 0, 0, 0.2894], ["O", "8i", 0.2902, 0, 0], ["O", "8j", 0.2581, 0.5, 0]], "relaxed_in": "r²SCAN+U (U = 1 eV on Np)", "starting_structure": "a calculated one from the Alexandria database"}, "ground_state": {"method": "r²SCAN+U", "program": "dft", "energy_above_hull_meV_per_atom": 0, "magnetic_order": "antiferromagnetic"}, "notes_on_the_results": {"notes": ["The highest energy at which Rb 4p holds most of the states is −8.87 eV, and the next band begins 4.75 eV above that. The highest energy at which K 3p holds most of the states is −11.02 eV, and the next band begins 1.75 eV above that.", "The remaining notes are on the crystal's structure and ground state.", "The crystal's relaxation began in space group Im-3m with 20 atoms in the primitive cell, and didn't keep that symmetry.", "The electrons with a U may settle in several states, and this is the lowest that a search found in this cell."]}, "run_times": {"this_property": ["r²SCAN+U single point with density of states (20 atoms, 4×4×4 k-mesh, 9×9×9 k-mesh for the density of states, spin-polarised): 2.2 min on 16 vCPUs (Intel Xeon)."]}}